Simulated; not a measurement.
{"formula": "Sr2Rh3AgSb4", "space_group": "P-4m2", "property": "Bader charges", "method": {"name": "r²SCAN, with Bader's analysis of the density", "program": "our DFT code", "known_error": "In our tests on over 100 crystals, our DFT code's and VASP's mean charges of an element differed by 0.01 e in the median, and by about 0.3 e at most, in perchlorates, where our DFT code's match a calculation with all the electrons."}, "notes": ["Sites are numbered by element in the order of the structure's list, and are given only where an element's atoms differ by 0.05 e or more.", "A Bader charge is not an oxidation state: in a salt it's usually smaller, and in an alloy it also counts how the atoms share the space.", "Our own script averages the atoms' charges, and gives any maximum of the density on a bond between two like atoms of a non-metal or metalloid to those atoms.", "Electrons between the atoms, as in an electride, count as an atom's unless the density has a maximum there.", "The values leave out spin–orbit coupling."], "values": {"mean_charges_e": {"Sr": 1.42, "Rh": -0.79, "Ag": -0.24, "Sb": -0.06}, "charges_of_unlike_sites_e": {"Rh1": -0.64, "Rh2": -0.86, "Sb1": 0.11, "Sb2": 0.09, "Sb3": -0.22}, "mean_basin_volumes_Å3": {"Sr": 19.1, "Rh": 22.7, "Ag": 21.0, "Sb": 25.5}}, "structure": {"cell": {"a": 4.661, "c": 10.552}, "sites": [["Sr", "2g", 0, 0.5, 0.2499], ["Rh", "1a", 0, 0, 0], ["Rh", "2g", 0, 0.5, 0.6153], ["Ag", "1b", 0.5, 0.5, 0], ["Sb", "1c", 0.5, 0.5, 0.5], ["Sb", "1d", 0, 0, 0.5], ["Sb", "2g", 0, 0.5, 0.8637]], "relaxed_in": "r²SCAN", "starting_structure": "a calculated one from the Alexandria database"}, "ground_state": {"method": "r²SCAN", "program": "our DFT code", "energy_above_hull_meV_per_atom": 68, "magnetic_order": "none"}, "run_times": {"this_property": ["Our DFT code, r²SCAN single point with Bader charges (10 atoms, 384 k-points): 49 s on 4 vCPUs (AMD EPYC)."]}}